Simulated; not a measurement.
{"formula": "Y2Hf4Al3N3", "space_group": "C2/c", "property": "plasma frequency and Fermi velocity", "method": {"name": "r²SCAN", "program": "The DFT code and BoltzTraP2 26.3.1", "known_error": "In our tests on 28 metals, its plasma frequencies missed the measured ones by 13% in the median and were mostly too high, most of all in the magnets Fe and FeSn, at 1.7 and 2.6 times the measured."}, "notes": ["BoltzTraP2 interpolated the bands from 2913 irreducible k-points. The sums over the Fermi surface are at 300 K, without spin–orbit coupling. The plasma frequency is Drude's, unscreened. All electrons are taken to have one mean free path λ, which isn't calculated. Correlations that make electrons heavier are left out.", "These are the figures of the magnetic order that is given, and can change much with that order."], "caution": "The crystal's structure or ground state is in some doubt; see the notes after the results.", "structure": {"cell": {"a": 9.845, "b": 5.683, "c": 14.728, "beta": 103.06}, "sites": [["Y", "8f", 0.0448, 0.082, 0.8899], ["Hf", "8f", 0.1099, 0.408, 0.0814], ["Hf", "8f", 0.2274, 0.4195, 0.4187], ["Al", "4e", 0, 0.432, 0.25], ["Al", "8f", 0.2424, 0.1571, 0.2509], ["N", "4c", 0.25, 0.25, 0], ["N", "8f", 0.0855, 0.2565, 0.4999]], "relaxed_in": "r²SCAN", "starting_structure": "a calculated one from the Open Quantum Materials Database"}, "values": {"plasma_frequency_eV": 2.61, "rms_fermi_velocity_1e5_m_per_s": 3.36, "resistivity_times_mean_free_path_1e-16_ohm_m2": 26.4, "lowest_plasma_frequency_eV": 1.93, "highest_plasma_frequency_eV": 3.02, "resistivity_times_mean_free_path_along_best_axis_1e-16_ohm_m2": 20.8, "resistivity_times_mean_free_path_along_worst_axis_1e-16_ohm_m2": 40.6, "spin_polarisation_of_current_percent": 15}, "ground_state": {"method": "r²SCAN", "program": "dft", "energy_above_hull_meV_per_atom": 24, "magnetic_order": "ferromagnetic", "kind_of_order_is_decided_in_this_method": false}, "notes_on_the_results": {"notes": ["The plasma frequency is 3.02 eV at 8° from a, 2.75 along b and 1.93 at 8° from the normal to the ab plane, with a root mean square of 2.61.", "The resistivity times λ is 20.8 × 10⁻¹⁶ Ω m² at 8° from a, 24.4 along b and 40.6 at 8° from the normal to the ab plane, with a harmonic mean of 26.4.", "The mean plasma frequency is 1.97 eV for the majority spin and 1.71 eV for the minority spin, which add in squares. In these sums the two spins have 0.25 and 0.14 states per eV and atom, with root-mean-square velocities of 3.18 and 3.65 × 10⁵ m/s. With one relaxation time, the current's spin polarisation is 15%, in favour of the majority spin.", "The remaining notes are on the crystal's structure and ground state.", "The magnetic order is undecided, since no order with opposed spins was tried. DFT often gives a metal weak moments that the real one lacks, so this one's may not be real."]}, "run_times": {"this_property": ["r²SCAN single point with band energies, 14 runs (24 atoms, 243 k-points, spin-polarised): from 59 s (bands at 57 k-points) to 5.2 min (bands at 583 k-points) on 16 vCPUs, summing to 38 min.", "BoltzTraP2, band interpolation and Boltzmann transport, 5 runs (24 atoms, 16 bands): from 4 s (57 irreducible k-points) to 62 s (2,913 irreducible k-points) on 4 vCPUs (AMD EPYC), summing to 91 s.", "Together these used 10 vCPU-hours."]}}